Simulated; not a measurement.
{"formula": "NaLi3SiO4", "space_group": "I4_1/a", "property": "point defect", "of": {"defect": "Mg on Li's site", "site": ["Li", "16f", 0.03, 0.0895, 0.5632]}, "method": {"name": "DD-RSH-CAM supercell at one k-point, with the atoms held where r²SCAN left them after a search in PBEsol, and corrected for its size", "program": "VASP 6.6.1, with our DFT code for the band gap and the permittivities, and pydefect 0.10.1 for the correction", "known_error": "Seventeen donors' levels were 0.19 eV from measured ones on average, but the six deeper than 0.1 eV were 0.4 off and the worst 1.7."}, "notes": ["The remaining notes are on the crystal's structure and ground state.", "The gap in r²SCAN is typically 20 to 30% too narrow, by our tests."], "caution": "Some of these results are doubtful; see the notes after them.", "structure": {"origin_choice": 2, "cell": {"a": 10.731, "c": 12.571}, "sites": [["Na", "16f", 0.2214, 0.0136, 0.4046], ["Li", "16f", 0.0003, 0.385, 0.3212], ["Li", "16f", 0.0201, 0.092, 0.056], ["Li", "16f", 0.03, 0.0895, 0.5632], ["Si", "16f", 0.0383, 0.0691, 0.8054], ["O", "16f", 0.0397, 0.3982, 0.9138], ["O", "16f", 0.0519, 0.4234, 0.7009], ["O", "16f", 0.0829, 0.4235, 0.1834], ["O", "16f", 0.0951, 0.4138, 0.453]], "relaxed_in": "r²SCAN", "starting_structure": "a measured one from the Crystallography Open Database"}, "values": {"stable_charges": null, "transition_levels": null}, "ground_state": {"method": "r²SCAN", "program": "our DFT code", "energy_above_hull_meV_per_atom": 0, "magnetic_order": "none"}, "notes_on_the_results": {"notes": ["Charges from +1 to −1 were calculated, in a supercell of 72 atoms whose images lie 9.9 Å apart. There, at one mean-value k-point, away from Γ, VASP relaxed 13 defect structures with PBEsol, and then, with r²SCAN, the best at each charge that the defect held. A relaxation stops, often at its first step in the second functional, once it is predicted to gain under 4 meV more in the first or 8 meV in the second, and that gain is counted. One that runs out of steps may have up to 50 meV left. The size correction (after Kumagai and Oba) uses a static permittivity of 7.4 to 8.1 by axis. Of three sites it is on the one that is lowest at a charge of +1, by 0.07 and 0.24 eV in PBEsol. Its other charges were started only there, and on another site its levels may differ.", "VASP then ran DD-RSH-CAM on three of the defect's structures and on the perfect cell, with the atoms held. Those are the states that were stable in r²SCAN or might become so, and the hybrid hasn't tested any other charge. The valence-band top is the perfect cell's highest level, moved by r²SCAN's step from its k-point to the true top, and the gap of 9.2 eV is DD-RSH-CAM's by our DFT code. DD-RSH-CAM's share of exact exchange falls from 100% at short range to 40% at long range, which is the inverse of the crystal's electronic permittivity, and is half way between at 0.4 Å.", "Its levels in DD-RSH-CAM aren't settled, since at a charge of 0 a carrier has a wide orbital, which in so small a cell gains up to 0.8 eV too much by exchange with itself.", "Counting from the valence-band top, the study from r²SCAN's energies, in HSE06's gap of 6.5 eV, has (+1/0) not settled; (0/−1) not settled. Not all of that study's levels are settled.", "These further numbers aren't settled. By DD-RSH-CAM's own states, at +1, 0 and −1, (+1/0) lies 0.65 eV below the conduction-band bottom, and (0/−1) lies 0.51 eV below the conduction-band bottom. The energy of an electron in a wide orbital depends on the cell. At its one k-point, the perfect crystal's lowest empty level lies 0.55 eV above the conduction-band bottom, and the electron gains up to 0.79 eV by exchange with itself."]}, "run_times": {"this_property": ["Our DFT code, r²SCAN DFPT permittivity and Born charges with their ground state (72 atoms, 16 k-points, further k-points of its own for the field's response): 20 s on 16 vCPUs (AMD EPYC).", "Our DFT code, RPA@r²SCAN dielectric matrix at one q-point with its ground state (72 atoms, 1 k-point, 3,019 empty bands, 100 eV screening cutoff): 2.6 min on 16 vCPUs (AMD EPYC).", "Our DFT code, DD-RSH-CAM single point (72 atoms, 2×2×2 k-mesh): 3.6 min on 16 vCPUs (Intel Xeon).", "Our DFT code, DD-RSH-CAM's screened stand-in single point with band energies (72 atoms, 2×2×2 k-mesh, bands at 2 k-points): 5.0 min on 16 vCPUs (Intel Xeon).", "Our DFT code, r²SCAN single point (72 atoms, 16 k-points): 7 s on 16 vCPUs (AMD EPYC).", "Our DFT code, HSE06 single point with band energies (72 atoms, 2×2×2 k-mesh, bands at 2 k-points): 4.9 min on 16 vCPUs (AMD EPYC).", "Our DFT code, r²SCAN single point with band energies (72 atoms, 3×3×3 k-mesh, bands at 4 k-points): 11 s on 16 vCPUs (AMD EPYC).", "Our DFT code, r²SCAN DFPT Γ-point phonons, permittivity and Born charges with their ground state (72 atoms, 16 k-points, further k-points of its own for the field's response): 4.5 min on 16 vCPUs (AMD EPYC).", "pydefect, finite-size charge corrections, 17 runs: 2 to 4 s each on 4 vCPUs, summing to 50 s.", "Its runs, timed or not, include those on the perfect crystal, and the semilocal search for the defect's structures."]}}